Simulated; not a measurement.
{"formula": "ZnInF5", "space_group": "C2/c", "property": "effective masses", "method": {"name": "r²SCAN without spin–orbit coupling or phonons, as the bare bands' conductivity masses, averaged over each edge's carriers at 300 K", "program": "The DFT code and BoltzTraP2 26.3.1", "known_error": "In our tests against HSE06 with spin–orbit coupling, r²SCAN's mean masses were 8% off for the electrons of 12 semiconductors and 13% off for the holes of nine, which were mostly too light."}, "notes": ["A carrier's mass is the harmonic mean over directions.", "The distance to the next band is the least at one k-point, among the states within 0.1 eV of the edge.", "Coordinates of k are in the reciprocal axes of the conventional cell.", "The remaining notes are on the crystal's structure and ground state.", "The gap of a halide in r²SCAN is typically 25 to 35% too narrow, by our tests."], "structure": {"cell": {"a": 8.703, "b": 6.498, "c": 7.307, "beta": 114.04}, "sites": [["Zn", "4a", 0, 0, 0], ["In", "4e", 0, 0.4495, 0.25], ["F", "4e", 0, 0.1174, 0.25], ["F", "8f", 0.0166, 0.3145, 0.9617], ["F", "8f", 0.2463, 0.043, 0.6337]], "relaxed_in": "r²SCAN", "starting_structure": "a calculated one from the Alexandria database"}, "values": {"electron_mass_mₑ": 0.46, "electron_masses_by_direction_mₑ": {"at 3° from c": 0.45, "across that direction": 0.47}, "electron_density_of_states_mass_mₑ": 0.46, "effective_density_of_conduction_states_at_300_K_per_cm3": 7.8e+18, "conduction_bottom_at": "Γ", "distance_to_the_next_conduction_band_eV": 3.04, "hole_mass_mₑ": 2.4, "hole_masses_by_direction_mₑ": {"at 5° from c": 1.4, "at 5° from the normal to the bc plane": 2.5, "along b": 10}, "hole_density_of_states_mass_mₑ": 4.6, "effective_density_of_valence_states_at_300_K_per_cm3": 2.5e+20, "valence_top_at": "zone-boundary point k = (0.5, 0.5, 0)", "distance_to_the_next_valence_band_eV": 0.24}, "ground_state": {"method": "r²SCAN", "program": "dft", "energy_above_hull_meV_per_atom": 33, "magnetic_order": "none"}, "run_times": {"this_property": ["r²SCAN single point with band energies, 5 runs (14 atoms, 60 k-points): from 7 s (bands at 84 k-points) to 16 s (bands at 320 k-points) on 16 vCPUs (AMD EPYC), summing to 62 s.", "BoltzTraP2, band interpolation and Boltzmann transport (14 atoms, 3 bands, 592 irreducible k-points): 6 s on 4 vCPUs (AMD EPYC).", "Together these used 17 vCPU-minutes."]}}